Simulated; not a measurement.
{"material": "amorphous Zr₀.₆Si₀.₄O₁.₇₁N₀.₁₉ on 4H-SiC", "family": "amorphous insulators on GaN and silicon carbide", "design": {"channel": "4H-SiC", "host": "Zr", "guest": "Si", "share": 0.4, "nitrogen": 0.1}, "what": "one periodic stack of amorphous Zr₀.₆Si₀.₄O₁.₇₁N₀.₁₉ and 4H-SiC(0001), with two interfaces", "formula": "Zr21C120H24N8O70Si134", "method": "Quenched from the melt with the learned potential PET-MAD, and partly relaxed in r²SCAN with the channel's inner planes held. The barriers use this stack's line-up, HSE06 edges for the channel, and dielectric-dependent PBE0 edges for the vibrating glass. The channel is two mirrored halves, whose backs are capped with hydrogen and face each other across a gap.", "check_against_measurements": {"summary": "Barriers for holes were compared with 18 photoemission values from three groups, mostly of simple oxides on GaN. A change of insulator within one group's values was 0.63 eV off, against 1.03 eV for predicting no change, but among the metal oxides alone it was hardly better than predicting no change. Barriers for electrons failed the same check (1.6 eV off, no better than no change), and oxynitrides, the interface's own dipole and the other properties are unchecked.", "properties": {"barrier for holes": {"bar": "missed, with an error in a change of 0.63 eV, where 0.5 was allowed and predicting no change gives 1.03", "least_change_taken_as_resolved": "0.65 eV"}}, "failed": {"barrier for electrons": "an error in a change of 1.63 eV, against a bar of 0.50 and 1.60 for predicting no change"}}, "known_limit": "Against 12 measured cases on GaN and SiC, ten of this method's conduction edges were within about 0.8 eV, as often high as low. MgO's was about 3 eV too low, and that of an oxide of Al and Ti 1.5 eV too high. So a change in the barrier for electrons between insulators was no better than predicting none.", "caveats": ["By our own rule, a cell is partly crystallised if its cations' strongest Bragg peak is over half a perfect crystal's. Glassy ones have 0.15 to 0.4 of it, and some lie between.", "The hybrid's gaps of these glasses can miss those of real films by about 2 eV either way. Silica's is 9.9 eV against a measured 8.9 (Afanas'ev and Stesmans, 2000), and MgO's barriers on GaN are 2.3 eV for holes and 0.1 for electrons, against a measured 1.2 and 2.8 (Supardan and colleagues, 2019)."], "quench_ps": 13.8, "partly_crystallised": false, "strongest_bragg_peak_of_the_cations": 0.222, "barriers_ev": {"electrons": 0.831, "holes": 2.079}, "r2scan_gap_at_one_k_point_ev": 2.134, "largest_force_left_ev_angstrom": 0.176, "structure_from_learned_potential": {"lattice_angstrom": [[9.228, 5.328, 0.0], [-9.228, 5.328, 0.0], [0.0, 0.0, 45.172]], "sites_fractional": [["Si", 0.0074, 0.5041, 0.6069], ["Si", 0.168, 0.8401, 0.6056], ["Si", 0.9994, 0.0055, 0.6056], ["Si", 0.1638, 0.334, 0.609], ["Si", 0.3362, 0.6745, 0.6042], ["Si", 0.3339, 0.1714, 0.607], ["Si", 0.4958, 0.5014, 0.6093], ["Si", 0.6622, 0.8347, 0.6087], ["Si", 0.5007, 0.0054, 0.6065], ["Si", 0.6709, 0.342, 0.6062], ["Si", 0.8387, 0.6769, 0.6059], ["Si", 0.8321, 0.1713, 0.6072], ["C", 0.1669, 0.6724, 0.5923], ["C", 0.3345, 0.0048, 0.5928], ["C", 0.1664, 0.1707, 0.5932], ["C", 0.3308, 0.5011, 0.5932], ["C", 0.5035, 0.841, 0.5918], ["C", 0.5018, 0.3382, 0.5936], ["C", 0.6666, 0.6688, 0.5944], ["C", 0.8311, 0.0028, 0.594], ["C", 0.6679, 0.1731, 0.5928], ["C", 0.8394, 0.5081, 0.5938], ["C", 0.0016, 0.8404, 0.5916], ["C", 0.9999, 0.3351, 0.593], ["Si", 0.1664, 0.6674, 0.5506], ["Si", 0.3337, 0.0008, 0.5509], ["Si", 0.1666, 0.1678, 0.5512], ["Si", 0.3327, 0.4993, 0.5515], ["Si", 0.5012, 0.8349, 0.5507], ["Si", 0.5002, 0.3343, 0.5514], ["Si", 0.666, 0.6668, 0.5517], ["Si", 0.8325, 0.0002, 0.5514], ["Si", 0.6669, 0.1677, 0.551], ["Si", 0.8344, 0.5014, 0.5511], ["Si", 0.0, 0.8345, 0.5503], ["Si", 0.0003, 0.3336, 0.5512], ["C", 0.1667, 0.5, 0.5371], ["C", 0.3333, 0.8333, 0.5371], ["C", 0.1667, 1.0, 0.5371], ["C", 0.3333, 0.3333, 0.5371], ["C", 0.5, 0.6667, 0.5371], ["C", 0.5, 0.1667, 0.5371], ["C", 0.6667, 0.5, 0.5371], ["C", 0.8333, 0.8333, 0.5371], ["C", 0.6667, 1.0, 0.5371], ["C", 0.8333, 0.3333, 0.5371], ["C", 0.0, 0.6667, 0.5371], ["C", 0.0, 0.1667, 0.5371], ["Si", 0.1667, 0.5, 0.4952], ["Si", 0.3333, 0.8333, 0.4952], ["Si", 0.1667, 1.0, 0.4952], ["Si", 0.3333, 0.3333, 0.4952], ["Si", 0.5, 0.6667, 0.4952], ["Si", 0.5, 0.1667, 0.4952], ["Si", 0.6667, 0.5, 0.4952], ["Si", 0.8333, 0.8333, 0.4952], ["Si", 0.6667, 1.0, 0.4952], ["Si", 0.8333, 0.3333, 0.4952], ["Si", 0.0, 0.6667, 0.4952], ["Si", 0.0, 0.1667, 0.4952], ["C", 0.1667, 0.6667, 0.4812], ["C", 0.3333, 0.0, 0.4812], ["C", 0.1667, 0.1667, 0.4812], ["C", 0.3333, 0.5, 0.4812], ["C", 0.5, 0.8333, 0.4812], ["C", 0.5, 0.3333, 0.4812], ["C", 0.6667, 0.6667, 0.4812], ["C", 0.8333, 0.0, 0.4812], ["C", 0.6667, 0.1667, 0.4812], ["C", 0.8333, 0.5, 0.4812], ["C", 0.0, 0.8333, 0.4812], ["C", 0.0, 0.3333, 0.4812], ["Si", 0.1667, 0.6667, 0.4394], ["Si", 0.3333, 0.0, 0.4394], ["Si", 0.1667, 0.1667, 0.4394], ["Si", 0.3333, 0.5, 0.4394], ["Si", 0.5, 0.8333, 0.4394], ["Si", 0.5, 0.3333, 0.4394], ["Si", 0.6667, 0.6667, 0.4394], ["Si", 0.8333, 0.0, 0.4394], ["Si", 0.6667, 0.1667, 0.4394], ["Si", 0.8333, 0.5, 0.4394], ["Si", 0.0, 0.8333, 0.4394], ["Si", 0.0, 0.3333, 0.4394], ["C", 1.0, 0.5, 0.4256], ["C", 0.1667, 0.8333, 0.4256], ["C", 0.0, 0.0, 0.4256], ["C", 0.1667, 0.3333, 0.4256], ["C", 0.3333, 0.6667, 0.4256], ["C", 0.3333, 0.1667, 0.4256], ["C", 0.5, 0.5, 0.4256], ["C", 0.6667, 0.8333, 0.4256], ["C", 0.5, 1.0, 0.4256], ["C", 0.6667, 0.3333, 0.4256], ["C", 0.8333, 0.6667, 0.4256], ["C", 0.8333, 0.1667, 0.4256], ["Si", 1.0, 0.5, 0.3837], ["Si", 0.1667, 0.8333, 0.3837], ["Si", 0.0, 0.0, 0.3837], ["Si", 0.1667, 0.3333, 0.3837], ["Si", 0.3333, 0.6667, 0.3837], ["Si", 0.3333, 0.1667, 0.3837], ["Si", 0.5, 0.5, 0.3837], ["Si", 0.6667, 0.8333, 0.3837], ["Si", 0.5, 1.0, 0.3837], ["Si", 0.6667, 0.3333, 0.3837], ["Si", 0.8333, 0.6667, 0.3837], ["Si", 0.8333, 0.1667, 0.3837], ["C", 0.1667, 0.6667, 0.3697], ["C", 0.3333, 0.0, 0.3697], ["C", 0.1667, 0.1667, 0.3697], ["C", 0.3333, 0.5, 0.3697], ["C", 0.5, 0.8333, 0.3697], ["C", 0.5, 0.3333, 0.3697], ["C", 0.6667, 0.6667, 0.3697], ["C", 0.8333, 0.0, 0.3697], ["C", 0.6667, 0.1667, 0.3697], ["C", 0.8333, 0.5, 0.3697], ["C", 0.0, 0.8333, 0.3697], ["C", 0.0, 0.3333, 0.3697], ["H", 0.1667, 0.6667, 0.3461], ["H", 0.3333, 0.0, 0.3461], ["H", 0.1667, 0.1667, 0.3461], ["H", 0.3333, 0.5, 0.3461], ["H", 0.5, 0.8333, 0.3461], ["H", 0.5, 0.3333, 0.3461], ["H", 0.6667, 0.6667, 0.3461], ["H", 0.8333, 0.0, 0.3461], ["H", 0.6667, 0.1667, 0.3461], ["H", 0.8333, 0.5, 0.3461], ["H", 0.0, 0.8333, 0.3461], ["H", 0.0, 0.3333, 0.3461], ["Si", 0.9961, 0.4962, 0.0002], ["Si", 0.1692, 0.8322, 0.9994], ["Si", 0.0045, 0.0066, 0.9982], ["Si", 0.1691, 0.3368, 0.0004], ["Si", 0.3336, 0.667, 0.0009], ["Si", 0.3345, 0.1677, 0.9998], ["Si", 0.4997, 0.5006, 0.9992], ["Si", 0.667, 0.8341, 0.0001], ["Si", 0.4972, 0.9986, 0.9983], ["Si", 0.6657, 0.3359, 0.0008], ["Si", 0.8412, 0.6693, 0.9961], ["Si", 0.8314, 0.1666, 0.0011], ["C", 0.1645, 0.6642, 0.0138], ["C", 0.3336, 0.9998, 0.0136], ["C", 0.1684, 0.1688, 0.0135], ["C", 0.3352, 0.5018, 0.0145], ["C", 0.5012, 0.8353, 0.0137], ["C", 0.4997, 0.3347, 0.014], ["C", 0.6702, 0.6675, 0.0116], ["C", 0.835, 0.0004, 0.0141], ["C", 0.6637, 0.1667, 0.0132], ["C", 0.8327, 0.5019, 0.0142], ["C", 0.0028, 0.8373, 0.0118], ["C", 0.9997, 0.3324, 0.014], ["Si", 0.1659, 0.6661, 0.0556], ["Si", 0.3334, 0.9999, 0.0554], ["Si", 0.1666, 0.1665, 0.0555], ["Si", 0.3339, 0.5003, 0.0559], ["Si", 0.5004, 0.8341, 0.0556], ["Si", 0.5, 0.3338, 0.0557], ["Si", 0.6678, 0.6667, 0.0547], ["Si", 0.834, 0.9998, 0.0557], ["Si", 0.6657, 0.1664, 0.0555], ["Si", 0.8331, 0.5009, 0.0556], ["Si", 0.0, 0.8339, 0.0547], ["Si", 1.0, 0.3332, 0.0558], ["C", 0.1667, 0.5, 0.0696], ["C", 0.3333, 0.8333, 0.0696], ["C", 0.1667, 1.0, 0.0696], ["C", 0.3333, 0.3333, 0.0696], ["C", 0.5, 0.6667, 0.0696], ["C", 0.5, 0.1667, 0.0696], ["C", 0.6667, 0.5, 0.0696], ["C", 0.8333, 0.8333, 0.0696], ["C", 0.6667, 1.0, 0.0696], ["C", 0.8333, 0.3333, 0.0696], ["C", 0.0, 0.6667, 0.0696], ["C", 0.0, 0.1667, 0.0696], ["Si", 0.1667, 0.5, 0.1115], ["Si", 0.3333, 0.8333, 0.1115], ["Si", 0.1667, 1.0, 0.1115], ["Si", 0.3333, 0.3333, 0.1115], ["Si", 0.5, 0.6667, 0.1115], ["Si", 0.5, 0.1667, 0.1115], ["Si", 0.6667, 0.5, 0.1115], ["Si", 0.8333, 0.8333, 0.1115], ["Si", 0.6667, 1.0, 0.1115], ["Si", 0.8333, 0.3333, 0.1115], ["Si", 0.0, 0.6667, 0.1115], ["Si", 0.0, 0.1667, 0.1115], ["C", 0.1667, 0.6667, 0.1254], ["C", 0.3333, 0.0, 0.1254], ["C", 0.1667, 0.1667, 0.1254], ["C", 0.3333, 0.5, 0.1254], ["C", 0.5, 0.8333, 0.1254], ["C", 0.5, 0.3333, 0.1254], ["C", 0.6667, 0.6667, 0.1254], ["C", 0.8333, 0.0, 0.1254], ["C", 0.6667, 0.1667, 0.1254], ["C", 0.8333, 0.5, 0.1254], ["C", 0.0, 0.8333, 0.1254], ["C", 0.0, 0.3333, 0.1254], ["Si", 0.1667, 0.6667, 0.1672], ["Si", 0.3333, 0.0, 0.1672], ["Si", 0.1667, 0.1667, 0.1672], ["Si", 0.3333, 0.5, 0.1672], ["Si", 0.5, 0.8333, 0.1672], ["Si", 0.5, 0.3333, 0.1672], ["Si", 0.6667, 0.6667, 0.1672], ["Si", 0.8333, 0.0, 0.1672], ["Si", 0.6667, 0.1667, 0.1672], ["Si", 0.8333, 0.5, 0.1672], ["Si", 0.0, 0.8333, 0.1672], ["Si", 0.0, 0.3333, 0.1672], ["C", 1.0, 0.5, 0.181], ["C", 0.1667, 0.8333, 0.181], ["C", 0.0, 0.0, 0.181], ["C", 0.1667, 0.3333, 0.181], ["C", 0.3333, 0.6667, 0.181], ["C", 0.3333, 0.1667, 0.181], ["C", 0.5, 0.5, 0.181], ["C", 0.6667, 0.8333, 0.181], ["C", 0.5, 1.0, 0.181], ["C", 0.6667, 0.3333, 0.181], ["C", 0.8333, 0.6667, 0.181], ["C", 0.8333, 0.1667, 0.181], ["Si", 1.0, 0.5, 0.223], ["Si", 0.1667, 0.8333, 0.223], ["Si", 0.0, 0.0, 0.223], ["Si", 0.1667, 0.3333, 0.223], ["Si", 0.3333, 0.6667, 0.223], ["Si", 0.3333, 0.1667, 0.223], ["Si", 0.5, 0.5, 0.223], ["Si", 0.6667, 0.8333, 0.223], ["Si", 0.5, 1.0, 0.223], ["Si", 0.6667, 0.3333, 0.223], ["Si", 0.8333, 0.6667, 0.223], ["Si", 0.8333, 0.1667, 0.223], ["C", 0.1667, 0.6667, 0.2369], ["C", 0.3333, 0.0, 0.2369], ["C", 0.1667, 0.1667, 0.2369], ["C", 0.3333, 0.5, 0.2369], ["C", 0.5, 0.8333, 0.2369], ["C", 0.5, 0.3333, 0.2369], ["C", 0.6667, 0.6667, 0.2369], ["C", 0.8333, 0.0, 0.2369], ["C", 0.6667, 0.1667, 0.2369], ["C", 0.8333, 0.5, 0.2369], ["C", 0.0, 0.8333, 0.2369], ["C", 0.0, 0.3333, 0.2369], ["H", 0.1667, 0.6667, 0.2606], ["H", 0.3333, 0.0, 0.2606], ["H", 0.1667, 0.1667, 0.2606], ["H", 0.3333, 0.5, 0.2606], ["H", 0.5, 0.8333, 0.2606], ["H", 0.5, 0.3333, 0.2606], ["H", 0.6667, 0.6667, 0.2606], ["H", 0.8333, 0.0, 0.2606], ["H", 0.6667, 0.1667, 0.2606], ["H", 0.8333, 0.5, 0.2606], ["H", 0.0, 0.8333, 0.2606], ["H", 0.0, 0.3333, 0.2606], ["O", 0.7334, 0.088, 0.6947], ["O", 0.7355, 0.4931, 0.848], ["Si", 0.4046, 0.047, 0.7635], ["Zr", 0.6459, 0.1781, 0.6694], ["O", 0.16, 0.7646, 0.7965], ["Si", 0.603, 0.3738, 0.83], ["O", 0.1774, 0.3466, 0.9645], ["O", 0.136, 0.2484, 0.9093], ["O", 0.6336, 0.6552, 0.756], ["O", 0.2499, 0.5579, 0.6852], ["N", 0.7334, 0.3566, 0.7055], ["Zr", 0.7505, 0.2246, 0.7809], ["O", 0.5676, 0.4464, 0.8003], ["O", 0.0247, 0.5011, 0.6432], ["O", 0.9552, 0.3025, 0.7577], ["O", 0.8184, 0.1462, 0.9648], ["N", 0.1445, 0.3218, 0.6477], ["O", 0.4431, 0.4956, 0.7055], ["O", 0.5201, 0.8617, 0.8965], ["Zr", 0.018, 0.9758, 0.8179], ["O", 0.7201, 0.6381, 0.7028], ["O", 0.4867, 0.4942, 0.9631], ["O", 0.3458, 0.5922, 0.9117], ["O", 0.0343, 0.6254, 0.8433], ["O", 0.4499, 0.27, 0.8465], ["Si", 0.0206, 0.8595, 0.6575], ["O", 0.7231, 0.0293, 0.7718], ["Si", 0.13, 0.775, 0.7608], ["Si", 0.161, 0.6468, 0.8207], ["Zr", 0.7991, 0.7124, 0.8572], ["O", 0.8846, 0.0007, 0.7193], ["O", 0.2066, 0.0387, 0.839], ["O", 0.8727, 0.7057, 0.6435], ["Si", 0.585, 0.6244, 0.7218], ["Zr", 0.9551, 0.4624, 0.728], ["O", 0.3817, 0.1728, 0.7834], ["O", 0.8576, 0.0317, 0.9164], ["O", 0.5238, 0.3696, 0.7448], ["Zr", 0.4123, 0.6474, 0.8691], ["Zr", 0.3517, 0.7973, 0.9308], ["O", 0.3432, 0.1738, 0.9639], ["O", 0.1229, 0.634, 0.7459], ["O", 0.4956, 0.015, 0.8573], ["Zr", 0.2587, 0.2326, 0.8712], ["O", 0.3436, 0.6927, 0.6393], ["Si", 0.8296, 0.4849, 0.9494], ["Si", 0.6119, 0.0299, 0.8825], ["O", 0.093, 0.9976, 0.9049], ["N", 0.9869, 0.0157, 0.9593], ["Zr", 0.4655, 0.1526, 0.931], ["O", 0.6732, 0.3474, 0.9636], ["Si", 0.0319, 0.0863, 0.9226], ["Zr", 0.0547, 0.8125, 0.9271], ["Zr", 0.6905, 0.9686, 0.7312], ["O", 0.8136, 0.4468, 0.7654], ["Zr", 0.3377, 0.31, 0.6755], ["Zr", 0.9578, 0.1406, 0.6803], ["Si", 0.9147, 0.2141, 0.8497], ["O", 0.9937, 0.3431, 0.692], ["Zr", 0.0908, 0.3063, 0.7902], ["N", 0.5635, 0.135, 0.7441], ["Si", 0.5718, 0.2738, 0.7234], ["O", 0.3272, 0.1799, 0.6426], ["O", 0.8982, 0.9244, 0.8525], ["O", 0.6787, 0.8558, 0.9632], ["O", 0.5079, 0.0251, 0.6426], ["O", 0.4851, 0.9932, 0.9615], ["O", 0.9739, 0.3576, 0.8694], ["O", 0.966, 0.4733, 0.9644], ["O", 0.3159, 0.4287, 0.8622], ["O", 0.4378, 0.9736, 0.7915], ["O", 0.6031, 0.6794, 0.8601], ["Si", 0.114, 0.4495, 0.6659], ["O", 0.4655, 0.2194, 0.6938], ["O", 0.311, 0.7083, 0.8398], ["O", 0.048, 0.0857, 0.7787], ["O", 0.823, 0.1708, 0.6437], ["O", 0.1383, 0.6813, 0.9108], ["O", 0.1792, 0.8264, 0.9633], ["O", 0.5643, 0.7656, 0.7121], ["O", 0.8206, 0.4461, 0.9151], ["O", 0.6422, 0.8211, 0.6444], ["O", 0.8627, 0.7483, 0.8118], ["O", 0.9941, 0.991, 0.6434], ["O", 0.1534, 0.8529, 0.6418], ["O", 0.9176, 0.7065, 0.8914], ["Zr", 0.7893, 0.5338, 0.6782], ["Zr", 0.4631, 0.6611, 0.6689], ["N", 0.9686, 0.7755, 0.7544], ["O", 0.9746, 0.5978, 0.6944], ["O", 0.6203, 0.1437, 0.9067], ["O", 0.6277, 0.2471, 0.815], ["N", 0.8638, 0.6572, 0.958], ["Zr", 0.9729, 0.5361, 0.8839], ["Si", 0.4353, 0.3438, 0.7761], ["Si", 0.8175, 0.0041, 0.9515], ["O", 0.3978, 0.2873, 0.9078], ["O", 0.8831, 0.2395, 0.8149], ["O", 0.0581, 0.1929, 0.8387], ["O", 0.0307, 0.8828, 0.6919], ["N", 0.4793, 0.4962, 0.6472], ["N", 0.2449, 0.9453, 0.7465], ["Zr", 0.328, 0.4158, 0.9335], ["O", 0.6919, 0.357, 0.6433], ["O", 0.3011, 0.3696, 0.7774], ["O", 0.1473, 0.1762, 0.6999], ["Zr", 0.0632, 0.9761, 0.7329], ["Zr", 0.4065, 0.0648, 0.8273], ["Zr", 0.7878, 0.6242, 0.7751], ["O", 0.764, 0.0852, 0.8638], ["O", 0.3384, 0.6751, 0.9651], ["O", 0.1378, 0.5004, 0.8044], ["O", 0.3163, 0.9631, 0.9158]]}, "structure_after_r2scan": {"lattice_angstrom": [[9.228, 5.328, 0.0], [-9.228, 5.328, 0.0], [0.0, 0.0, 45.172]], "sites_fractional": [["Si", 0.0069, 0.4998, 0.607], ["Si", 0.167, 0.8359, 0.6057], ["Si", 0.9986, 0.0008, 0.6054], ["Si", 0.1633, 0.3293, 0.6087], ["Si", 0.3351, 0.671, 0.6047], ["Si", 0.3332, 0.1671, 0.6068], ["Si", 0.4951, 0.4975, 0.6094], ["Si", 0.6611, 0.8302, 0.6088], ["Si", 0.4994, 0.0014, 0.6067], ["Si", 0.6705, 0.3391, 0.6066], ["Si", 0.8365, 0.6709, 0.606], ["Si", 0.8327, 0.1674, 0.6063], ["C", 0.1662, 0.6689, 0.5925], ["C", 0.3334, 0.0009, 0.5929], ["C", 0.1658, 0.1663, 0.5931], ["C", 0.3305, 0.4983, 0.5934], ["C", 0.5024, 0.8375, 0.5921], ["C", 0.5013, 0.3348, 0.5937], ["C", 0.6658, 0.6652, 0.5945], ["C", 0.8306, 0.9986, 0.5939], ["C", 0.6673, 0.17, 0.593], ["C", 0.839, 0.5042, 0.5939], ["C", 0.9999, 0.8356, 0.5919], ["C", 0.9999, 0.332, 0.5928], ["Si", 0.1663, 0.6669, 0.5508], ["Si", 0.3335, 1.0, 0.551], ["Si", 0.1664, 0.167, 0.5511], ["Si", 0.3326, 0.4989, 0.5515], ["Si", 0.501, 0.8344, 0.5509], ["Si", 0.5002, 0.3338, 0.5515], ["Si", 0.6659, 0.666, 0.5518], ["Si", 0.8323, 0.9993, 0.5513], ["Si", 0.6666, 0.1672, 0.551], ["Si", 0.8345, 0.5007, 0.5512], ["Si", 0.9998, 0.8338, 0.5504], ["Si", 0.0004, 0.3332, 0.5511], ["C", 0.1667, 0.5, 0.5371], ["C", 0.3333, 0.8333, 0.5371], ["C", 0.1667, 1.0, 0.5371], ["C", 0.3333, 0.3333, 0.5371], ["C", 0.5, 0.6667, 0.5371], ["C", 0.5, 0.1667, 0.5371], ["C", 0.6667, 0.5, 0.5371], ["C", 0.8333, 0.8333, 0.5371], ["C", 0.6667, 1.0, 0.5371], ["C", 0.8333, 0.3333, 0.5371], ["C", 0.0, 0.6667, 0.5371], ["C", 0.0, 0.1667, 0.5371], ["Si", 0.1667, 0.5, 0.4952], ["Si", 0.3333, 0.8333, 0.4952], ["Si", 0.1667, 1.0, 0.4952], ["Si", 0.3333, 0.3333, 0.4952], ["Si", 0.5, 0.6667, 0.4952], ["Si", 0.5, 0.1667, 0.4952], ["Si", 0.6667, 0.5, 0.4952], ["Si", 0.8333, 0.8333, 0.4952], ["Si", 0.6667, 1.0, 0.4952], ["Si", 0.8333, 0.3333, 0.4952], ["Si", 0.0, 0.6667, 0.4952], ["Si", 0.0, 0.1667, 0.4952], ["C", 0.1667, 0.6667, 0.4812], ["C", 0.3333, 0.0, 0.4812], ["C", 0.1667, 0.1667, 0.4812], ["C", 0.3333, 0.5, 0.4812], ["C", 0.5, 0.8333, 0.4812], ["C", 0.5, 0.3333, 0.4812], ["C", 0.6667, 0.6667, 0.4812], ["C", 0.8333, 0.0, 0.4812], ["C", 0.6667, 0.1667, 0.4812], ["C", 0.8333, 0.5, 0.4812], ["C", 0.0, 0.8333, 0.4812], ["C", 0.0, 0.3333, 0.4812], ["Si", 0.1667, 0.6667, 0.4394], ["Si", 0.3333, 0.0, 0.4394], ["Si", 0.1667, 0.1667, 0.4394], ["Si", 0.3333, 0.5, 0.4394], ["Si", 0.5, 0.8333, 0.4394], ["Si", 0.5, 0.3333, 0.4394], ["Si", 0.6667, 0.6667, 0.4394], ["Si", 0.8333, 0.0, 0.4394], ["Si", 0.6667, 0.1667, 0.4394], ["Si", 0.8333, 0.5, 0.4394], ["Si", 0.0, 0.8333, 0.4394], ["Si", 0.0, 0.3333, 0.4394], ["C", 1.0, 0.5, 0.4256], ["C", 0.1667, 0.8333, 0.4256], ["C", 0.0, 0.0, 0.4256], ["C", 0.1667, 0.3333, 0.4256], ["C", 0.3333, 0.6667, 0.4256], ["C", 0.3333, 0.1667, 0.4256], ["C", 0.5, 0.5, 0.4256], ["C", 0.6667, 0.8333, 0.4256], ["C", 0.5, 1.0, 0.4256], ["C", 0.6667, 0.3333, 0.4256], ["C", 0.8333, 0.6667, 0.4256], ["C", 0.8333, 0.1667, 0.4256], ["Si", 1.0, 0.5, 0.3837], ["Si", 0.1667, 0.8333, 0.3837], ["Si", 0.0, 0.0, 0.3837], ["Si", 0.1667, 0.3333, 0.3837], ["Si", 0.3333, 0.6667, 0.3837], ["Si", 0.3333, 0.1667, 0.3837], ["Si", 0.5, 0.5, 0.3837], ["Si", 0.6667, 0.8333, 0.3837], ["Si", 0.5, 1.0, 0.3837], ["Si", 0.6667, 0.3333, 0.3837], ["Si", 0.8333, 0.6667, 0.3837], ["Si", 0.8333, 0.1667, 0.3837], ["C", 0.1667, 0.6667, 0.3697], ["C", 0.3333, 0.0, 0.3697], ["C", 0.1667, 0.1667, 0.3697], ["C", 0.3333, 0.5, 0.3697], ["C", 0.5, 0.8333, 0.3697], ["C", 0.5, 0.3333, 0.3697], ["C", 0.6667, 0.6667, 0.3697], ["C", 0.8333, 0.0, 0.3697], ["C", 0.6667, 0.1667, 0.3697], ["C", 0.8333, 0.5, 0.3697], ["C", 0.0, 0.8333, 0.3697], ["C", 0.0, 0.3333, 0.3697], ["H", 0.1667, 0.6667, 0.3461], ["H", 0.3333, 0.0, 0.3461], ["H", 0.1667, 0.1667, 0.3461], ["H", 0.3333, 0.5, 0.3461], ["H", 0.5, 0.8333, 0.3461], ["H", 0.5, 0.3333, 0.3461], ["H", 0.6667, 0.6667, 0.3461], ["H", 0.8333, 0.0, 0.3461], ["H", 0.6667, 0.1667, 0.3461], ["H", 0.8333, 0.5, 0.3461], ["H", 0.0, 0.8333, 0.3461], ["H", 0.0, 0.3333, 0.3461], ["Si", 0.9952, 0.4937, 0.0007], ["Si", 0.1675, 0.83, 0.9991], ["Si", 0.0031, 0.0036, 0.9987], ["Si", 0.1684, 0.3344, 0.0002], ["Si", 0.3323, 0.6649, 0.0011], ["Si", 0.3341, 0.1659, 0.9994], ["Si", 0.4984, 0.4983, 0.9992], ["Si", 0.6655, 0.8321, 0.0004], ["Si", 0.496, 0.9961, 0.9984], ["Si", 0.664, 0.3324, 0.0015], ["Si", 0.8384, 0.6658, 0.9966], ["Si", 0.8305, 0.1647, 0.0013], ["C", 0.1635, 0.6626, 0.0137], ["C", 0.3322, 0.9978, 0.0133], ["C", 0.168, 0.1669, 0.0133], ["C", 0.3341, 0.4999, 0.0144], ["C", 0.5, 0.8331, 0.0137], ["C", 0.4986, 0.3328, 0.014], ["C", 0.6687, 0.6655, 0.0117], ["C", 0.834, 0.9985, 0.0143], ["C", 0.663, 0.1642, 0.0135], ["C", 0.8317, 0.4994, 0.0144], ["C", 0.0013, 0.8343, 0.0119], ["C", 0.9994, 0.3304, 0.014], ["Si", 0.1657, 0.6658, 0.0556], ["Si", 0.3331, 0.9995, 0.0552], ["Si", 0.1668, 0.1662, 0.0553], ["Si", 0.3336, 0.4999, 0.0558], ["Si", 0.5001, 0.8337, 0.0556], ["Si", 0.4995, 0.3333, 0.0557], ["Si", 0.6674, 0.6662, 0.0548], ["Si", 0.8338, 0.9995, 0.0558], ["Si", 0.6654, 0.1657, 0.0556], ["Si", 0.8329, 0.5005, 0.0558], ["Si", 0.9999, 0.8334, 0.0547], ["Si", 0.0001, 0.3328, 0.0558], ["C", 0.1667, 0.5, 0.0696], ["C", 0.3333, 0.8333, 0.0696], ["C", 0.1667, 1.0, 0.0696], ["C", 0.3333, 0.3333, 0.0696], ["C", 0.5, 0.6667, 0.0696], ["C", 0.5, 0.1667, 0.0696], ["C", 0.6667, 0.5, 0.0696], ["C", 0.8333, 0.8333, 0.0696], ["C", 0.6667, 1.0, 0.0696], ["C", 0.8333, 0.3333, 0.0696], ["C", 0.0, 0.6667, 0.0696], ["C", 0.0, 0.1667, 0.0696], ["Si", 0.1667, 0.5, 0.1115], ["Si", 0.3333, 0.8333, 0.1115], ["Si", 0.1667, 1.0, 0.1115], ["Si", 0.3333, 0.3333, 0.1115], ["Si", 0.5, 0.6667, 0.1115], ["Si", 0.5, 0.1667, 0.1115], ["Si", 0.6667, 0.5, 0.1115], ["Si", 0.8333, 0.8333, 0.1115], ["Si", 0.6667, 1.0, 0.1115], ["Si", 0.8333, 0.3333, 0.1115], ["Si", 0.0, 0.6667, 0.1115], ["Si", 0.0, 0.1667, 0.1115], ["C", 0.1667, 0.6667, 0.1254], ["C", 0.3333, 0.0, 0.1254], ["C", 0.1667, 0.1667, 0.1254], ["C", 0.3333, 0.5, 0.1254], ["C", 0.5, 0.8333, 0.1254], ["C", 0.5, 0.3333, 0.1254], ["C", 0.6667, 0.6667, 0.1254], ["C", 0.8333, 0.0, 0.1254], ["C", 0.6667, 0.1667, 0.1254], ["C", 0.8333, 0.5, 0.1254], ["C", 0.0, 0.8333, 0.1254], ["C", 0.0, 0.3333, 0.1254], ["Si", 0.1667, 0.6667, 0.1672], ["Si", 0.3333, 0.0, 0.1672], ["Si", 0.1667, 0.1667, 0.1672], ["Si", 0.3333, 0.5, 0.1672], ["Si", 0.5, 0.8333, 0.1672], ["Si", 0.5, 0.3333, 0.1672], ["Si", 0.6667, 0.6667, 0.1672], ["Si", 0.8333, 0.0, 0.1672], ["Si", 0.6667, 0.1667, 0.1672], ["Si", 0.8333, 0.5, 0.1672], ["Si", 0.0, 0.8333, 0.1672], ["Si", 0.0, 0.3333, 0.1672], ["C", 1.0, 0.5, 0.181], ["C", 0.1667, 0.8333, 0.181], ["C", 0.0, 0.0, 0.181], ["C", 0.1667, 0.3333, 0.181], ["C", 0.3333, 0.6667, 0.181], ["C", 0.3333, 0.1667, 0.181], ["C", 0.5, 0.5, 0.181], ["C", 0.6667, 0.8333, 0.181], ["C", 0.5, 1.0, 0.181], ["C", 0.6667, 0.3333, 0.181], ["C", 0.8333, 0.6667, 0.181], ["C", 0.8333, 0.1667, 0.181], ["Si", 1.0, 0.5, 0.223], ["Si", 0.1667, 0.8333, 0.223], ["Si", 0.0, 0.0, 0.223], ["Si", 0.1667, 0.3333, 0.223], ["Si", 0.3333, 0.6667, 0.223], ["Si", 0.3333, 0.1667, 0.223], ["Si", 0.5, 0.5, 0.223], ["Si", 0.6667, 0.8333, 0.223], ["Si", 0.5, 1.0, 0.223], ["Si", 0.6667, 0.3333, 0.223], ["Si", 0.8333, 0.6667, 0.223], ["Si", 0.8333, 0.1667, 0.223], ["C", 0.1667, 0.6667, 0.2369], ["C", 0.3333, 0.0, 0.2369], ["C", 0.1667, 0.1667, 0.2369], ["C", 0.3333, 0.5, 0.2369], ["C", 0.5, 0.8333, 0.2369], ["C", 0.5, 0.3333, 0.2369], ["C", 0.6667, 0.6667, 0.2369], ["C", 0.8333, 0.0, 0.2369], ["C", 0.6667, 0.1667, 0.2369], ["C", 0.8333, 0.5, 0.2369], ["C", 0.0, 0.8333, 0.2369], ["C", 0.0, 0.3333, 0.2369], ["H", 0.1667, 0.6667, 0.2606], ["H", 0.3333, 0.0, 0.2606], ["H", 0.1667, 0.1667, 0.2606], ["H", 0.3333, 0.5, 0.2606], ["H", 0.5, 0.8333, 0.2606], ["H", 0.5, 0.3333, 0.2606], ["H", 0.6667, 0.6667, 0.2606], ["H", 0.8333, 0.0, 0.2606], ["H", 0.6667, 0.1667, 0.2606], ["H", 0.8333, 0.5, 0.2606], ["H", 0.0, 0.8333, 0.2606], ["H", 0.0, 0.3333, 0.2606], ["O", 0.7377, 0.0733, 0.6939], ["O", 0.7177, 0.4596, 0.8525], ["Si", 0.403, 0.0194, 0.762], ["Zr", 0.6596, 0.1701, 0.6674], ["O", 0.1455, 0.7408, 0.7963], ["Si", 0.5968, 0.3434, 0.8316], ["O", 0.1781, 0.3423, 0.9643], ["O", 0.135, 0.2326, 0.9093], ["O", 0.6042, 0.629, 0.7588], ["O", 0.2471, 0.5448, 0.6857], ["N", 0.73, 0.3346, 0.7046], ["Zr", 0.7519, 0.2028, 0.7819], ["O", 0.5634, 0.4169, 0.8017], ["O", 0.025, 0.4926, 0.6435], ["O", 0.9582, 0.2783, 0.7591], ["O", 0.817, 0.1433, 0.965], ["N", 0.1448, 0.3126, 0.6474], ["O", 0.4377, 0.4786, 0.706], ["O", 0.518, 0.846, 0.8979], ["Zr", 0.0245, 0.8901, 0.8065], ["O", 0.7186, 0.6067, 0.7115], ["O", 0.4857, 0.4904, 0.963], ["O", 0.3405, 0.5771, 0.9114], ["O", 0.0228, 0.6032, 0.8427], ["O", 0.4371, 0.234, 0.8456], ["Si", 0.0146, 0.8476, 0.6574], ["O", 0.7224, 0.0094, 0.7713], ["Si", 0.1235, 0.751, 0.7595], ["Si", 0.1504, 0.6214, 0.8209], ["Zr", 0.7918, 0.6875, 0.8543], ["O", 0.8819, 0.9854, 0.7198], ["O", 0.1999, 0.9893, 0.8331], ["O", 0.867, 0.6937, 0.644], ["Si", 0.5727, 0.6039, 0.7239], ["Zr", 0.9523, 0.4327, 0.7279], ["O", 0.3836, 0.1454, 0.7824], ["O", 0.8545, 0.0235, 0.9168], ["O", 0.533, 0.3541, 0.7468], ["Zr", 0.4128, 0.637, 0.8694], ["Zr", 0.3429, 0.7829, 0.9303], ["O", 0.3438, 0.1723, 0.9634], ["O", 0.1148, 0.6074, 0.7462], ["O", 0.4988, 0.9884, 0.8563], ["Zr", 0.2542, 0.2192, 0.8702], ["O", 0.3408, 0.6854, 0.6399], ["Si", 0.8249, 0.4763, 0.9502], ["Si", 0.6118, 0.0112, 0.8827], ["O", 0.079, 0.9755, 0.9053], ["N", 0.9834, 0.0108, 0.9599], ["Zr", 0.4634, 0.139, 0.9305], ["O", 0.6706, 0.3414, 0.9643], ["Si", 0.0275, 0.0727, 0.9231], ["Zr", 0.0385, 0.7908, 0.9272], ["Zr", 0.6854, 0.9539, 0.7306], ["O", 0.8099, 0.4153, 0.7638], ["Zr", 0.3361, 0.2984, 0.6754], ["Zr", 0.9567, 0.1224, 0.6798], ["Si", 0.9137, 0.1927, 0.8513], ["O", 0.9931, 0.3262, 0.6913], ["Zr", 0.0882, 0.2781, 0.7929], ["N", 0.5617, 0.1106, 0.7425], ["Si", 0.5692, 0.2533, 0.723], ["O", 0.3271, 0.172, 0.6425], ["O", 0.9087, 0.8893, 0.839], ["O", 0.6777, 0.853, 0.9635], ["O", 0.5064, 0.0184, 0.643], ["O", 0.4828, 0.9891, 0.9617], ["O", 0.9561, 0.337, 0.8699], ["O", 0.9632, 0.4688, 0.9649], ["O", 0.3283, 0.4197, 0.8626], ["O", 0.435, 0.9428, 0.7896], ["O", 0.608, 0.679, 0.8605], ["Si", 0.1132, 0.4377, 0.6656], ["O", 0.4556, 0.2105, 0.6955], ["O", 0.3004, 0.6882, 0.8399], ["O", 0.0523, 0.051, 0.7767], ["O", 0.8257, 0.1644, 0.643], ["O", 0.1262, 0.6648, 0.9112], ["O", 0.1732, 0.8222, 0.9627], ["O", 0.5671, 0.7496, 0.7117], ["O", 0.8134, 0.4353, 0.9161], ["O", 0.6409, 0.8132, 0.6447], ["O", 0.8322, 0.6678, 0.8086], ["O", 0.9908, 0.982, 0.6436], ["O", 0.1497, 0.8451, 0.642], ["O", 0.908, 0.6899, 0.8895], ["Zr", 0.7886, 0.5241, 0.6801], ["Zr", 0.4604, 0.6521, 0.6687], ["N", 0.9658, 0.7626, 0.7569], ["O", 0.9703, 0.5778, 0.6962], ["O", 0.6192, 0.1296, 0.9056], ["O", 0.6294, 0.2233, 0.8158], ["N", 0.8592, 0.6494, 0.9583], ["Zr", 0.9591, 0.5164, 0.884], ["Si", 0.4339, 0.3164, 0.7774], ["Si", 0.816, 0.0013, 0.952], ["O", 0.3934, 0.2703, 0.9071], ["O", 0.882, 0.2094, 0.8157], ["O", 0.0661, 0.1902, 0.8435], ["O", 0.0129, 0.8584, 0.6919], ["N", 0.4795, 0.4904, 0.6476], ["N", 0.2403, 0.9197, 0.7457], ["Zr", 0.3279, 0.4009, 0.9337], ["O", 0.6929, 0.3531, 0.6437], ["O", 0.2972, 0.3383, 0.7797], ["O", 0.1435, 0.1586, 0.6996], ["Zr", 0.0587, 0.962, 0.7336], ["Zr", 0.4022, 0.0301, 0.8262], ["Zr", 0.7644, 0.5834, 0.7697], ["O", 0.7651, 0.0585, 0.8648], ["O", 0.3359, 0.6714, 0.9652], ["O", 0.1308, 0.4755, 0.8047], ["O", 0.3177, 0.9522, 0.9148]]}, "definitions": "The barrier for holes is the channel's valence edge less the insulator's, and that for electrons is the insulator's conduction edge less the channel's. By our own rule, the glass's valence edge passes over one filled level for every 20 anions, which in oxides usually puts it 0.2 to 0.7 eV under the highest, and with nitrogen can put it further. Its conduction edge passes over up to as many empty levels that are spread over fewer than ten atoms.", "run_times": ["r²SCAN and HSE06 on the channel's crystal (8 atoms): 8 s on 16 vCPUs (Intel Xeon).", "melt, quench and vibrations of the glass with PET-MAD, 6 runs (102 atoms): 2,587 to 2,703 s each on 4 vCPUs (AMD EPYC).", "r²SCAN relaxation of the glass in the DFT code, 6 runs (102 atoms): 166 to 780 s each on 16 vCPUs (AMD EPYC, Intel Xeon).", "levels of the glass in the DFT code, once with HSE06 and twice with dielectric-dependent PBE0, 6 runs (102 atoms): 200 to 334 s each on 16 vCPUs (AMD EPYC, Intel Xeon).", "melt and quench of the insulator on the channel with PET-MAD, 10 runs (281 atoms): 1,147 to 3,173 s each on 16 vCPUs (AMD EPYC).", "r²SCAN relaxation of the stack in the DFT code, 10 runs (377 atoms): 172 to 759 s each on 16 vCPUs (AMD EPYC, Intel Xeon)."]}